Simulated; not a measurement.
{"film": "amorphous Ga–Zn oxide (Ga:Zn = 1:5)", "defect": "one added H", "method": "Plane-wave PAW DFT in VASP 6.6.1, with the potentials In_d, Ga_d_GW, Zn, O and H, at 450 eV, in a periodic amorphous cell of about 72 metal atoms, made self-consistent at the one k-point (¼, ¼, ¼). Each run begins with a rough one in PBEsol, which in a charged cell gives a BRMIX warning, as it starts from neutral atoms. Every run is a single point at a structure that r²SCAN relaxed in our DFT code, in a cell that a learned potential had quenched. A defect's structure is a minimum from a search about one site. It needn't be the lowest there, nor its charge the stable one. The cell has one defect for about 100 O, and a uniform background cancels any charge. Its O are matched to the perfect film's by the least movement, which also names any vacant site, and a distance from the defect is from the nearest of that site and its H. r²SCAN and LAK are meta-GGAs, and HSE06 is a screened hybrid. A quadrupole coupling, as NMR sees it, is C_Q = eQV_zz/h, where V_zz is the largest principal value in size of the electric field gradient at the nucleus, with the atoms at rest and no spin. η is that tensor's asymmetry, from 0 to 1, and near 1 the sign of C_Q means little. Q is 2.85783 for ²H, −25.58 for ¹⁷O, 772 for ¹¹⁵In, 107 for ⁷¹Ga and 122 for ⁶⁷Zn, in mb (Pyykkö, Mol. Phys. 116, 1328, 2018), the last good to 8%. The cores are frozen, so their polarisation is left out. The atoms described are any H, any hydroxyl's O, the nearest metal to any H on metal and, where electrons are trapped, the nearby metal or pair of metals whose spheres gain most s electrons in r²SCAN. Beside an H, those must also match the metals that hold the electrons in our DFT code. If that leaves no O or no metal, the most changed one is added, which is that within 4 Å whose 1s level the defect moves most, up or down. In, Ga and Zn count as bonded to O within 2.65, 2.35 and 2.5 Å, and to H within 2.45, 2.2 and 2.25, and H to O within 1.3.", "film's_making": "The film is modelled by 7 cubic, periodic and stoichiometric cells of 150 atoms, with no surface and no hydrogen of their own. A learned potential cooled each from a melt, at 30 K/ps from 1,900 to 700 K, at no pressure. Most compositions were cooled more slowly, but those like this one then tend to crystallise. 1 more of this film's cells was dropped for beginning to crystallise. r²SCAN relaxed the cells to zero pressure, though a cube keeps a shear stress of about 1 GPa, and aged them: it put a vacancy (neutral, and +2) or a proton at each O, or a hydride beside each metal atom, relaxed, undid that and relaxed again, and kept any form that was over 0.04 eV lower with no O–O or metal–metal bond. A wider search can still find lower ones. A sputtered or ALD film isn't made so, and its structure may differ.", "known_errors": "Against PySCF's r²SCAN with all electrons in 11 small molecules, the gradients at In, Ga and Zn were on average 10 to 12% too small with the usual potentials, and 2 to 4% with semicore ones, which free the next s and p shells. With either they were about 4% too small at O, and 3% too large at H. In four cells of amorphous InGaZnO₄, semicore potentials raised In's by 10%, Ga's by 9% and Zn's by 4%. No value here is corrected for that. In five defects' cells with the usual potentials, a cutoff of 600 eV or four k-points moved an element's in r²SCAN by under 1% on average. No larger cell was tried, and no second code has repeated a film.", "lab_check": "Against seven measured couplings of Zn, Ga and O in crystalline oxides and hydroxides, r²SCAN's median miss was 20%, which misses our bar of 15%, LAK's 20% and HSE06's 18%. r²SCAN's were 20 to 26% too small at three Ga, 43% at the one Zn, and up to 17% too large at three O. With semicore potentials, which we tried afterwards, its median miss was 18%. We found none at In or H, or in a film.", "series": "Quadrupole couplings: added H atoms in amorphous Ga–Zn oxide (Ga:Zn = 1:5)", "cell": {"name": "cell 5, site 128", "atoms_with_no_defect": "Ga12 Zn60 O78", "side_Å": 12.34, "film's_density_g/cm³": 5.27}, "charge": "−1", "hydrogen_is": "H on metal", "atoms_within_4_Å_of_the_defect_or_described_below,_by_their_numbers_in_this_cell,_xyz_in_Å": "H 150: 0.00 0.00 0.00; Zn 62: -0.35 1.56 -0.17; Zn 42: 0.41 -1.37 -0.93; O 75: 0.75 1.77 1.58; O 128: -1.61 -1.73 -0.92; Zn 54: 0.66 -1.49 2.10; O 111: 1.07 -0.41 -2.58; O 122: -1.32 -0.94 2.33; O 148: 0.46 -2.74 0.74; Zn 46: -1.11 1.08 2.44; Zn 14: -2.46 -1.42 0.84; Ga 4: 2.46 1.06 1.30; Ga 11: 1.73 1.25 -2.08; O 103: 0.41 2.45 -1.68; O 93: -1.96 2.13 0.82; O 106: 2.77 1.14 -0.55; O 89: 2.68 -1.79 -0.76; O 105: 2.57 -0.68 1.99; Zn 17: -2.98 -0.65 -1.83; Zn 69: -1.00 -3.52 -0.36; O 80: -2.07 0.52 -3.12; O 87: -3.84 -0.28 0.06; Zn 65: -0.46 -0.60 -3.81; O 77: 0.48 -3.49 -1.78; Zn 63: 1.91 -3.50 -0.33", "about_this_form": ["This form came from a search for H on metal, which usually isn't the lowest at this charge: in r²SCAN a hydroxyl beside a metal–metal bond is often lower.", "The film doesn't go back once this defect is undone, so its changes include a lasting rearrangement."], "nuclei": [{"nucleus": "²H of atom 150", "is": "an H on metal", "neighbours_(and_how_many_O_each_metal_has)": "Zn at 1.61 Å (3 O), Zn at 1.71 Å (5 O); nearest O at 2.49 and 2.53 Å", "C_Q_MHz": {"r²SCAN": 0.082, "LAK": 0.084, "HSE06": 0.084}, "η": {"r²SCAN": 0.19, "LAK": 0.2, "HSE06": 0.2}}, {"nucleus": "¹⁷O of atom 128", "is": "the most changed O within 4 Å", "neighbours_(and_how_many_O_each_metal_has)": "Zn at 1.97 Å (4 O), Zn at 1.97 Å (5 O), Zn at 1.98 Å (4 O), Zn at 2.05 Å (5 O)", "from_the_defect_Å": 2.53, "in_the_perfect_film": "Zn at 1.96 Å (4 O), Zn at 1.98 Å (5 O), Zn at 2.02 Å (4 O), Zn at 2.06 Å (4 O)", "moved_from_there_Å": 1.33, "in_the_perfect_film_in_r²SCAN": {"C_Q_MHz": 2.58, "η": 0.58}, "C_Q_MHz": {"r²SCAN": 2.98, "LAK": 2.85, "HSE06": 3.06}, "η": {"r²SCAN": 0.55, "LAK": 0.57, "HSE06": 0.54}}, {"nucleus": "⁶⁷Zn of atom 62", "is": "the nearest metal to an H on metal", "neighbours": "O at 1.92, 1.97 and 2.07 Å; H at 1.61 Å; nearest metal Zn at 2.76 Å", "from_the_defect_Å": 1.61, "in_the_perfect_film": "O at 1.93, 1.96, 1.99 and 2.15 Å; nearest metal Zn at 2.85 Å", "moved_from_there_Å": 0.41, "in_the_perfect_film_in_r²SCAN": {"C_Q_MHz": 24.7, "η": 0.51}, "C_Q_MHz": {"r²SCAN": 21.5, "LAK": 22.2, "HSE06": 22.4}, "η": {"r²SCAN": 0.35, "LAK": 0.32, "HSE06": 0.33}}], "other_atoms_within_4_Å": {"columns": "the atom (and its neighbours), its distance from the defect in Å, C_Q in MHz in the perfect film in r²SCAN, the same here in r²SCAN, LAK and HSE06, and η here in r²SCAN", "rows": ["Zn 42 (5 O and 1 H, was 5 O) 1.71 28.3 -12.4 -12.5 -12.5 0.66", "O 75 (GaZn3) 2.49 3.03 -2.88 -2.79 -2.99 0.86", "Zn 54 (4 O) 2.66 26.8 -25.8 -26.1 -26.5 0.97", "O 111 (GaZn3) 2.82 -2.55 -2.75 -2.65 -2.88 0.82", "O 122 (Zn4) 2.84 2.96 3.05 2.94 3.10 0.45", "O 148 (Zn4) 2.87 -1.84 -1.95 -1.79 -2.07 0.17", "Zn 46 (5 O) 2.89 11.8 -7.3 -7.5 -7.4 0.90", "Zn 14 (4 O) 2.97 -20.2 -15.8 -16.1 -16.6 0.88", "Ga 4 (4 O) 2.98 -8.1 6.6 6.6 6.8 0.54", "Ga 11 (4 O) 2.98 12.1 11.4 11.4 11.9 0.84", "O 103 (GaZn2) 3.00 5.89 5.63 5.22 5.84 0.35", "O 93 (GaZn3) 3.01 -2.40 -2.63 -2.47 -2.78 0.53", "O 106 (Ga2Zn) 3.05 5.44 5.69 5.35 5.88 0.82", "O 89 (Zn4) 3.32 2.49 2.57 2.38 2.68 0.93", "O 105 (GaZn3) 3.32 -2.65 -2.77 -2.74 -2.89 0.41", "Zn 17 (4 O) 3.56 28.6 -14.9 -15.0 -15.5 0.98", "Zn 69 (5 O, was 4 O) 3.67 -24.4 15.6 16.0 15.9 0.90", "O 80 (GaZn2) 3.78 5.43 5.35 5.02 5.56 0.62", "O 87 (Zn4) 3.85 -3.03 -2.82 -2.73 -2.86 0.65", "Zn 65 (4 O) 3.88 27.7 29.1 29.6 29.3 0.71", "O 77 (GaZn3) 3.95 -3.67 -3.32 -3.12 -3.49 0.36", "Zn 63 (4 O) 4.00 -29.2 -24.7 -25.0 -25.9 0.81"]}, "run_times": ["r²SCAN ground state, with core levels and field gradients, in VASP, 2 runs (150 to 151 atoms): 395 to 591 s each on 16 vCPUs (AMD EPYC).", "LAK ground state, with core levels and field gradients, in VASP (151 atoms): 354 s on 16 vCPUs (Intel Xeon).", "HSE06 ground state, with core levels and field gradients, in VASP (151 atoms): 2,905 s on 16 vCPUs (AMD EPYC)."]}